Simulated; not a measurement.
{"formula": "BiInWO6", "space_group": "P-31c", "property": "band gap under pressure", "method": {"name": "r²SCAN, from cells of slightly less and more volume with the shape and atoms relaxed, at 0 K", "program": "dft", "known_error": "In our tests of r²SCAN on nine mostly stiff crystals without moments, the gap's dE/d ln V was on average 1.0 eV from the measured one and its dE/dP 7 meV per GPa, though a soft crystal's error per GPa can be many times that."}, "notes": ["The slopes leave out spin–orbit coupling, which can change them.", "The remaining notes are on the crystal's structure and ground state.", "The gap in r²SCAN is typically 20 to 30% too narrow, by our tests.", "With spin–orbit coupling a gap in r²SCAN is usually too narrow, so it needn't be nearer the real one than the gap without."], "values": {"gap_slope_with_pressure_meV_per_GPa": -39.9, "gap_slope_with_log_volume_eV": 5.12, "least_direct_gap_slope_with_log_volume_eV": 5.21, "hydrostatic_bulk_modulus_GPa": 128}, "structure": {"cell": {"a": 5.405, "c": 9.709}, "sites": [["Bi", "2b", 0, 0, 0], ["In", "2c", "1/3", "2/3", 0.25], ["W", "2d", "2/3", "1/3", 0.25], ["O", "12i", 0.0318, 0.3796, 0.6382]], "relaxed_in": "r²SCAN", "starting_structure": "a calculated one from the Alexandria database"}, "ground_state": {"method": "r²SCAN", "program": "dft", "energy_above_hull_meV_per_atom": 86, "band_gap_eV": 1.77, "band_gap_with_spin_orbit_eV": 1.59, "magnetic_order": "none"}, "notes_on_the_results": {"notes": ["With 2% less and more volume (steps of 0.02 in ln V), and the shape and atoms relaxed, the pressure changes by +2.65 and −2.47 GPa, which is a bulk modulus of 128 GPa. Each 1% of volume changes a by 0.16% and c by 0.69%.", "The r²SCAN gap changes by −103 meV when squeezed and by +102 meV when stretched, so dE/d ln V is 5.12 eV and dE/dP is −39.9 meV per GPa.", "The least direct gap changes by −106 meV when squeezed and by +103 meV when stretched, so its dE/d ln V is 5.21 eV and its dE/dP is −40.7 meV per GPa."]}, "run_times": {"this_property": ["r²SCAN relaxation in a fixed cell, 5 runs (18 atoms, 196 k-points): from 8 s (1 step) to 14 s (3 steps) on 16 vCPUs (AMD EPYC), summing to 55 s.", "r²SCAN single point with band energies, 3 runs (18 atoms, 48 k-points, bands at 31 k-points): 14 to 15 s each on 4 vCPUs (AMD EPYC), summing to 43 s.", "Together these used 18 vCPU-minutes."]}}